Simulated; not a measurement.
{"formula": "TaSe3", "space_group": "P2_1/m", "property": "vacancy", "of": {"defect": "Ta vacancy", "charge": 0}, "method": {"name": "r²SCAN+rVV10 supercell, relaxed in a fixed cell", "program": "dft", "known_error": "In 25 pure metals the vacancy's energy was 0.3 eV from the measured one on average and up to 1.1 eV off; no alloy or metallic compound was checked, and of magnetic compounds only two oxides, whose O vacancies were 0.3 and 0.9 eV too high."}, "notes": ["An element's sites are numbered in the order in which the structure lists them.", "The values leave out spin–orbit coupling."], "caution": "The crystal's structure or ground state is in some doubt; see the notes after the results.", "structure": {"cell": {"a": 9.895, "b": 3.51, "c": 10.503, "beta": 106.57}, "sites": [["Ta", "2e", 0.048, 0.25, 0.3288], ["Ta", "2e", 0.3746, 0.25, 0.8072], ["Se", "2e", 0.119, 0.25, 0.601], ["Se", "2e", 0.4253, 0.25, 0.0852], ["Se", "2e", 0.5795, 0.25, 0.3632], ["Se", "2e", 0.7425, 0.25, 0.6132], ["Se", "2e", 0.798, 0.25, 0.1319], ["Se", "2e", 0.9218, 0.25, 0.8447]], "relaxed_in": "r²SCAN+rVV10", "starting_structure": "a calculated one from the Materials Project"}, "values": {"formation_energy_with_its_atom_put_in_its_element_eV": null, "element_as": null, "change_of_net_moment_muB": null}, "ground_state": {"method": "r²SCAN+rVV10", "program": "dft", "energy_above_hull_meV_per_atom": 0, "magnetic_order": "none"}, "notes_on_the_results": {"notes": ["Its energy isn't settled. Of the 24 atoms over 5.1 Å away, it moves 2 by more than the 0.5 Å that is allowed. The largest such move is Se's 0.52 Å, so the supercell may be too small for it, or the crystal unstable. In a supercell of 48 atoms that repeats every 9.9 Å, the calculation gave 4.59 eV for the vacancy on Ta1, against bcc Ta (space group Im-3m). A lone vacancy's energy in this crystal may be very different, so nothing here counts as a value. A learned potential (PET-OMat) gave DFT its first guess.", "The remaining notes are on the crystal's structure and ground state.", "The ground state's bands, in r²SCAN+rVV10, touch or overlap only slightly, and that functional can close a real gap."]}, "run_times": {"this_property": ["The learned potential PET-OMat, relaxations of a supercell with a vacancy (47 atoms, 2 defect positions): 48 s on 16 vCPUs (AMD EPYC).", "r²SCAN+rVV10 relaxation in a fixed cell, 5 runs (16 k-points): from 67 s (48 atoms, 7 steps) to 92 s (47 atoms, 9 steps) on 16 vCPUs (AMD EPYC), summing to 6.8 min.", "r²SCAN+rVV10 single point, 12 runs: from 31 s (47 atoms, 16 k-points) to 3.5 min (47 atoms, 150 k-points) on 16 vCPUs (AMD EPYC), summing to 15 min.", "r²SCAN+rVV10 single point (16 atoms, 48 k-points): 14 s on 4 vCPUs (AMD EPYC).", "Together these used 6.2 vCPU-hours.", "Its runs, timed or not, include those on the perfect crystal, but not any shared ones behind its element's energy."]}}